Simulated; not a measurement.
{"material": "amorphous SiO₂/largely crystalline HfO₂ with an oxide layer of 50% Mg and 50% Sc, at 10.9×10¹⁴ cations/cm²", "family": "thinner and thicker dipole layers between amorphous silica and largely crystalline hafnia", "design": {"dopant": "Sc", "codopant": "Mg", "share": 50, "cations": 12}, "added_cations_1e14_per_cm2": {"Mg": 5.44, "Sc": 5.44}, "method": "Learned potentials made this structure. NEP89 quenched the two films, and PET-MAD relaxed them, and then, with every mass set to 25 u, melted the middle of the stack at 5000 K, held it at 3200 K for 4.5 ps, cooled it to 1400 K in 9 ps and then to 100 K, and relaxed it. r²SCAN at 500 eV (PAW, Γ point, dipole correction) then relaxed it for up to 12 steps, towards 0.12 eV/Å. Atoms tagged 0 stayed where the potentials put them, and those tagged 2 moved as one body. The undoped stacks' and crystalline oxides' values were calculated beforehand in the DFT code, with the same PAW files. A threshold shift is the vacuum step of a blank, which is the same stack with a layer of HfO₂, less this stack's. The blank's layer has as many cations as this one. What HSE06 adds to the blank is taken from a blank with eight. No cell was tested for whether bonds still join the silica to the hafnia.", "check_against_measurements": "At this dose the method failed its check. With La, Al and Y, mean shifts from the blank were 0.37 V off, where predicting no shift gives 0.29, though the three came out in the measured order. From the stack with no layer, which wasn't the check's zero, they were 0.20 V off. The measured values were interpolated or scaled from other doses, and the other elements and quantities are unchecked at this one. Measured with Mg alone, in other stacks: −0.2 V (Ritzenthaler et al., ICICDT 2015) and −0.5 V (Sato et al., VLSI Symposium 2008), both at unknown doses. Measured with Sc alone, in other stacks: −0.05 V for a whole film of its oxide, with fixed charge taken out (Adachi et al., ECS Transactions 11(4), 157, 2007).", "limits": "There is no silicon channel, gate metal or fixed charge, and the layer was put at the interface by hand. The potentials have no explicit long-range electrostatics. PET-MAD's energies favour large dipoles more than r²SCAN's do, so it probably exaggerates differences between layers. The slab's free faces can set its gap. The melt's height is fixed by an assumed volume for each oxide, which the added thickness mostly repeats.", "note": "This is one small glass. Its step scatters from glass to glass by 0.6 to 1.2 V, depending on the layer, so only the mean of many is a prediction. A state's shares are as the DFT code divides it among the atoms, and another division would give other shares.", "zero_of_the_shifts": "The blank only adds HfO₂ to HfO₂, which should shift nothing, yet its vacuum step lies 0.41 ± 0.05 V from that of the stack with no layer, for an unknown cause. So the zero of these shifts is unsure by about that much, and those from the blank were mostly more negative than the measured ones.", "threshold_shift_of_all_cells_V": {"mean": -0.558, "standard_error": 0.078, "cells": 127, "mean_from_the_stack_with_no_layer": -0.146}, "r2SCAN": {"vacuum_step_hafnia_less_silica_eV": -1.407, "slab_gap_eV": 4.443, "highest_filled_state_shares": {"Si": 0.0, "O": 0.95, "Hf": 0.03, "Sc": 0.01, "Mg": 0.01}, "lowest_empty_state_shares": {"Si": 0.0, "O": 0.39, "Hf": 0.55, "Sc": 0.06, "Mg": 0.0}, "threshold_shift_V": -0.022, "largest_force_left_eV_per_angstrom": 0.101, "dopants": {"Mg": {"effective_coordination_number": 4.61, "oxygen_bond_angstrom": 2.051, "share_of_its_oxygens_on_Si": 0.35, "share_of_its_oxygens_on_Hf": 0.7}, "Sc": {"effective_coordination_number": 4.68, "oxygen_bond_angstrom": 2.061, "share_of_its_oxygens_on_Si": 0.48, "share_of_its_oxygens_on_Hf": 0.64}}, "Si_O_Si_bridges": 41, "oxygens_on_one_Si": 14, "O_O_bonds": 0}, "structure_from_the_learned_potentials": {"cell_angstrom": [10.5, 10.5, 29.0], "elements": "Si Si O O O Si O Si Si O O Si O O Si O O O O O O Si O O Si Si Si Si O O O Si O O O O Si O Si O O O O O Si O O O Si O O Si O Si O O Si O O O Si O Si O O O O O Si O Si O O O O Hf O Hf O Hf O O Hf O Hf Hf O O Hf O O O Hf O Hf O Hf O O O Hf O Hf O Hf Hf O Hf O O O O O O O O O O O O Hf O O O O Hf Hf O O Hf O O O Hf Hf Hf O Hf O O Hf O O O Sc Mg Sc Sc O O Mg O O Sc O Sc Mg O O O O O O O Mg Mg Mg Sc O O O", "tags": "011011000100011110110110101111011001110111111100100100111010000011000100212111112222122221121212211111221112212111212121221212121222212221112211111111111111111111111111111", "positions_angstrom": [[5.265, 9.789, 6.079], [7.56, 5.75, 9.103], [1.102, 5.865, 13.346], [4.364, 3.748, 6.484], [8.564, 5.149, 10.226], [1.123, 4.386, 12.664], [2.082, 4.79, 7.135], [4.171, 7.804, 8.092], [0.012, 1.104, 6.806], [4.361, 9.936, 11.477], [4.382, 6.175, 7.812], [0.307, 8.926, 5.814], [2.952, 1.602, 7.289], [9.917, 9.357, 12.131], [8.83, 9.199, 10.952], [8.719, 1.908, 12.258], [6.886, 5.877, 12.443], [5.263, 8.869, 7.457], [9.344, 2.545, 9.853], [9.063, 6.236, 13.719], [6.665, 4.502, 8.605], [3.88, 8.408, 11.207], [1.799, 2.94, 9.017], [0.81, 10.486, 5.918], [0.019, 6.568, 14.374], [8.231, 9.89, 6.051], [3.503, 8.072, 15.644], [6.59, 7.157, 11.486], [2.621, 4.074, 12.132], [2.384, 8.181, 11.663], [0.596, 0.721, 8.304], [7.673, 5.443, 13.837], [2.256, 0.659, 12.627], [3.448, 6.298, 5.443], [4.139, 8.991, 5.153], [7.553, 8.426, 11.711], [3.375, 0.726, 11.441], [6.867, 2.449, 10.463], [2.056, 1.378, 8.622], [7.748, 3.855, 14.174], [9.271, 8.294, 9.66], [2.99, 8.798, 14.298], [6.598, 6.776, 9.927], [4.9, 4.168, 13.278], [9.776, 4.087, 10.058], [4.267, 2.027, 11.751], [1.498, 8.148, 5.024], [10.365, 4.466, 8.611], [8.282, 1.704, 10.752], [6.758, 9.815, 5.393], [2.825, 8.132, 7.234], [5.927, 3.373, 9.538], [8.307, 6.558, 7.904], [2.994, 7.885, 5.626], [4.063, 8.045, 9.653], [2.74, 0.702, 9.922], [4.174, 3.631, 11.924], [8.932, 0.849, 6.443], [2.218, 8.186, 16.677], [9.318, 9.075, 5.125], [3.603, 5.219, 6.704], [0.397, 2.699, 6.696], [4.455, 2.186, 7.091], [5.073, 0.924, 6.254], [4.869, 4.154, 10.534], [0.172, 4.3, 11.377], [5.297, 2.321, 8.49], [10.45, 8.149, 7.233], [1.056, 3.74, 7.804], [8.28, 0.125, 10.379], [9.045, 8.014, 8.062], [8.076, 9.159, 7.484], [2.041, 5.658, 23.917], [3.761, 9.623, 18.48], [9.037, 5.658, 23.913], [9.043, 8.586, 18.473], [7.189, 10.007, 18.237], [3.875, 5.822, 19.813], [6.665, 6.176, 14.896], [7.299, 0.774, 19.869], [9.03, 2.848, 23.973], [2.035, 0.407, 23.923], [0.288, 1.699, 23.551], [0.292, 0.446, 21.967], [7.979, 0.796, 16.575], [9.043, 9.537, 22.453], [9.042, 0.409, 23.925], [0.287, 3.172, 22.164], [3.789, 6.948, 23.549], [3.988, 1.808, 14.729], [5.593, 7.166, 20.162], [5.538, 8.098, 23.976], [7.299, 5.996, 19.886], [5.534, 0.407, 23.909], [1.92, 8.544, 18.638], [7.296, 0.44, 21.967], [2.039, 4.285, 22.446], [8.96, 7.089, 20.002], [1.978, 4.593, 20.345], [1.982, 1.724, 19.64], [5.527, 3.232, 18.537], [5.592, 9.831, 20.272], [9.034, 4.283, 22.447], [7.275, 5.694, 21.967], [0.226, 5.812, 19.802], [3.81, 0.675, 19.82], [8.979, 4.6, 20.309], [5.532, 4.288, 22.45], [2.041, 2.85, 23.974], [2.214, 7.001, 19.829], [2.039, 8.1, 23.975], [2.229, 0.485, 16.189], [2.024, 9.772, 20.359], [4.207, 1.71, 18.041], [7.293, 8.418, 22.164], [9.215, 1.766, 19.764], [5.534, 5.656, 23.928], [9.002, 9.758, 20.213], [3.777, 0.438, 21.962], [9.288, 2.422, 16.322], [5.539, 9.529, 22.446], [5.531, 2.848, 23.974], [4.588, 6.762, 17.986], [3.79, 8.414, 22.156], [4.811, 8.889, 16.282], [3.784, 1.698, 23.543], [2.0, 1.697, 14.659], [3.786, 3.162, 22.148], [5.542, 4.521, 20.252], [7.288, 6.947, 23.551], [0.292, 8.418, 22.154], [0.293, 5.695, 21.962], [7.281, 3.168, 22.154], [0.328, 0.635, 19.923], [0.292, 6.952, 23.545], [2.04, 9.536, 22.448], [3.793, 5.691, 21.965], [5.554, 8.536, 18.599], [7.128, 4.779, 18.21], [7.265, 7.408, 18.034], [7.284, 1.701, 23.545], [9.044, 8.098, 23.977], [0.095, 5.835, 15.785], [9.125, 9.524, 16.526], [1.456, 9.24, 13.025], [4.967, 6.139, 13.701], [9.217, 2.167, 14.05], [5.717, 2.856, 14.814], [0.391, 9.911, 18.3], [5.336, 4.07, 16.367], [9.271, 9.641, 14.05], [8.109, 0.619, 14.583], [0.186, 4.281, 18.316], [4.247, 0.471, 16.412], [2.013, 3.36, 16.156], [6.143, 5.982, 16.818], [8.814, 3.391, 18.71], [5.021, 7.444, 12.007], [5.538, 1.867, 20.135], [6.113, 1.278, 16.035], [3.678, 4.375, 18.368], [0.327, 0.438, 14.413], [7.276, 2.136, 18.255], [0.634, 3.276, 13.817], [0.693, 9.663, 16.09], [2.021, 3.407, 18.737], [3.438, 4.751, 16.383], [0.164, 3.982, 16.316], [0.188, 8.189, 14.448], [0.194, 7.355, 18.353], [3.902, 6.474, 15.348]]}, "structure_after_r2SCAN": {"cell_angstrom": [10.5, 10.5, 29.0], "elements": "Si Si O O O Si O Si Si O O Si O O Si O O O O O O Si O O Si Si Si Si O O O Si O O O O Si O Si O O O O O Si O O O Si O O Si O Si O O Si O O O Si O Si O O O O O Si O Si O O O O Hf O Hf O Hf O O Hf O Hf Hf O O Hf O O O Hf O Hf O Hf O O O Hf O Hf O Hf Hf O Hf O O O O O O O O O O O O Hf O O O O Hf Hf O O Hf O O O Hf Hf Hf O Hf O O Hf O O O Sc Mg Sc Sc O O Mg O O Sc O Sc Mg O O O O O O O Mg Mg Mg Sc O O O", "tags": "011011000100011110110110101111011001110111111100100100111010000011000100212111112222122221121212211111221112212111212121221212121222212221112211111111111111111111111111111", "positions_angstrom": [[5.265, 9.789, 6.079], [7.546, 5.758, 9.086], [1.069, 5.742, 13.267], [4.364, 3.748, 6.484], [8.545, 5.155, 10.212], [1.064, 4.265, 12.591], [2.082, 4.79, 7.135], [4.171, 7.804, 8.092], [0.012, 1.104, 6.806], [4.326, 9.894, 11.497], [4.382, 6.175, 7.812], [0.307, 8.926, 5.814], [2.952, 1.602, 7.289], [9.828, 9.365, 12.076], [8.74, 9.191, 10.912], [8.798, 1.846, 12.108], [6.794, 5.802, 12.302], [5.263, 8.869, 7.457], [9.216, 2.529, 9.684], [9.02, 6.127, 13.46], [6.665, 4.502, 8.605], [3.818, 8.385, 11.188], [1.797, 2.936, 9.016], [0.81, 10.486, 5.918], [-0.071, 6.459, 14.219], [8.231, 9.89, 6.051], [3.444, 7.979, 15.477], [6.517, 7.139, 11.418], [2.552, 3.938, 12.058], [2.301, 8.169, 11.567], [0.596, 0.721, 8.304], [7.631, 5.341, 13.659], [2.202, 0.637, 12.558], [3.448, 6.298, 5.443], [4.139, 8.991, 5.153], [7.479, 8.401, 11.682], [3.358, 0.69, 11.416], [6.811, 2.471, 10.5], [2.056, 1.378, 8.622], [7.701, 3.756, 14.001], [9.248, 8.283, 9.656], [2.933, 8.775, 14.174], [6.558, 6.797, 9.854], [4.835, 4.115, 13.205], [9.704, 4.042, 10.003], [4.278, 1.974, 11.716], [1.498, 8.148, 5.024], [10.365, 4.466, 8.611], [8.223, 1.673, 10.65], [6.758, 9.815, 5.393], [2.825, 8.132, 7.234], [5.904, 3.386, 9.529], [8.307, 6.558, 7.904], [2.994, 7.885, 5.626], [4.05, 8.061, 9.638], [2.749, 0.678, 9.896], [4.119, 3.572, 11.858], [8.932, 0.849, 6.443], [2.172, 8.067, 16.52], [9.318, 9.075, 5.125], [3.603, 5.219, 6.704], [0.397, 2.699, 6.696], [4.455, 2.186, 7.091], [5.073, 0.924, 6.254], [4.794, 4.142, 10.481], [0.093, 4.151, 11.332], [5.297, 2.321, 8.49], [10.45, 8.149, 7.233], [1.056, 3.74, 7.804], [8.154, 0.089, 10.299], [9.045, 8.014, 8.062], [8.076, 9.159, 7.484], [1.987, 5.546, 23.732], [3.709, 9.488, 18.319], [8.983, 5.546, 23.729], [8.995, 8.454, 18.305], [7.137, 9.886, 18.064], [3.836, 5.695, 19.629], [6.665, 6.086, 14.749], [7.241, 0.652, 19.694], [8.976, 2.736, 23.788], [1.982, 0.295, 23.738], [0.234, 1.587, 23.366], [0.238, 0.334, 21.783], [7.922, 0.684, 16.42], [8.99, 9.425, 22.269], [8.988, 0.297, 23.74], [0.233, 3.06, 21.98], [3.735, 6.836, 23.365], [3.931, 1.725, 14.603], [5.537, 7.056, 19.989], [5.485, 7.986, 23.792], [7.249, 5.879, 19.713], [5.48, 0.295, 23.725], [1.866, 8.419, 18.47], [7.243, 0.328, 21.782], [1.986, 4.173, 22.261], [8.906, 6.974, 19.828], [1.916, 4.464, 20.158], [1.928, 1.6, 19.441], [5.481, 3.106, 18.37], [5.547, 9.716, 20.087], [8.98, 4.171, 22.263], [7.221, 5.582, 21.782], [0.183, 5.689, 19.624], [3.76, 0.555, 19.635], [8.923, 4.481, 20.132], [5.478, 4.175, 22.265], [1.987, 2.738, 23.789], [2.182, 6.873, 19.635], [1.985, 7.988, 23.791], [2.188, 0.406, 16.092], [1.959, 9.649, 20.179], [4.187, 1.568, 17.871], [7.24, 8.306, 21.98], [9.174, 1.639, 19.578], [5.48, 5.544, 23.743], [8.958, 9.634, 20.035], [3.723, 0.326, 21.777], [9.244, 2.305, 16.182], [5.486, 9.417, 22.262], [5.478, 2.736, 23.789], [4.572, 6.595, 17.805], [3.736, 8.302, 21.972], [4.771, 8.753, 16.133], [3.73, 1.586, 23.358], [1.953, 1.614, 14.576], [3.732, 3.05, 21.964], [5.502, 4.405, 20.074], [7.234, 6.835, 23.367], [0.238, 8.306, 21.97], [0.24, 5.583, 21.778], [7.228, 3.056, 21.97], [0.281, 0.511, 19.738], [0.238, 6.839, 23.36], [1.987, 9.424, 22.263], [3.739, 5.579, 21.781], [5.503, 8.413, 18.418], [7.093, 4.648, 18.049], [7.223, 7.287, 17.864], [7.231, 1.589, 23.361], [8.99, 7.986, 23.792], [-0.144, 5.724, 15.634], [9.055, 9.4, 16.334], [1.351, 9.214, 12.923], [4.94, 6.067, 13.583], [9.195, 2.055, 13.918], [5.676, 2.741, 14.66], [0.33, 9.784, 18.109], [5.305, 3.965, 16.207], [9.185, 9.51, 14.018], [8.045, 0.539, 14.433], [0.124, 4.182, 18.142], [4.21, 0.342, 16.234], [1.962, 3.29, 16.054], [6.148, 5.856, 16.666], [8.768, 3.274, 18.541], [4.956, 7.408, 11.962], [5.486, 1.755, 19.975], [6.063, 1.177, 15.881], [3.634, 4.23, 18.208], [0.281, 0.332, 14.318], [7.228, 2.014, 18.09], [0.577, 3.184, 13.76], [0.661, 9.585, 15.971], [1.954, 3.29, 18.537], [3.419, 4.655, 16.231], [0.091, 3.879, 16.149], [0.13, 8.067, 14.31], [0.145, 7.23, 18.194], [3.824, 6.388, 15.169]]}, "run_times": ["melt and quench of 2 cells with the learned potential PET-MAD, 64 runs (171 atoms): 2,186 to 6,576 s each on 4 vCPUs (AMD EPYC, Intel Xeon).", "r²SCAN relaxation, 127 runs (171 atoms): 106 to 808 s each on 16 vCPUs (AMD EPYC, Intel Xeon).", "HSE06 single point, 4 runs (171 atoms): 643 to 748 s each on 16 vCPUs (AMD EPYC)."]}